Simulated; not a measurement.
{"formula": "Bi2Sn2Te2S3", "space_group": "P-3m1", "property": "band gap under pressure", "method": {"name": "r²SCAN+rVV10, from cells of slightly less and more volume with the shape and atoms relaxed, at 0 K", "program": "dft", "known_error": "In our tests of r²SCAN on nine mostly stiff crystals without moments, the gap's dE/d ln V was on average 1.0 eV from the measured one and its dE/dP 7 meV per GPa, though a soft crystal's error per GPa can be many times that."}, "notes": ["Its molecules, chains or layers are only weakly bound to one another, so the modulus, and any slope per GPa, is rough.", "The remaining notes are on the crystal's structure and ground state.", "The ground state's two gaps alone don't show whether spin–orbit coupling has inverted the bands.", "Without spin–orbit coupling, the gap in r²SCAN+rVV10 of a compound of Pb, Bi or Po can be far wider than the real one, as it is in PbTe and Bi₂Te₃.", "With spin–orbit coupling a gap in r²SCAN+rVV10 is usually too narrow, unless the bands are inverted, so it needn't be nearer the real one than the gap without."], "caution": "Some of these results are doubtful; see the notes after them.", "structure": {"cell": {"a": 4.193, "c": 16.81}, "sites": [["Bi", "2c", 0, 0, 0.2983], ["Sn", "2d", "1/3", "2/3", 0.0969], ["Te", "2d", "1/3", "2/3", 0.4055], ["S", "1a", 0, 0, 0], ["S", "2d", "1/3", "2/3", 0.8081]], "relaxed_in": "r²SCAN+rVV10", "starting_structure": "a calculated one, made by putting other elements into a structure from the Materials Project or the Crystallography Open Database and relaxing it with the learned potential PET-OMat"}, "values": {"gap_slope_with_pressure_meV_per_GPa": -133, "gap_slope_with_log_volume_eV": 4.65, "least_direct_gap_slope_with_log_volume_eV": 4.65, "hydrostatic_bulk_modulus_GPa": 35.1}, "ground_state": {"method": "r²SCAN+rVV10", "program": "dft", "energy_above_hull_meV_per_atom": 45, "band_gap_eV": 0.22, "band_gap_with_spin_orbit_eV": 0.09, "magnetic_order": "none"}, "notes_on_the_results": {"notes": ["With 1% less and more volume (steps of 0.01 in ln V), and the shape and atoms relaxed, the pressure changes by +0.37 and −0.33 GPa, which is a bulk modulus of 35.1 GPa. Each 1% of volume changes a by 0.20% and c by 0.61%.", "The r²SCAN+rVV10 gap changes by −48 meV when squeezed and by +45 meV when stretched, so dE/d ln V is 4.65 eV and dE/dP is −132.5 meV per GPa.", "The gap stays direct, so the least direct gap has nearly the same slope.", "Spin–orbit coupling more than halves the gap in r²SCAN+rVV10, so these values, which leave it out, may be far off.", "The remaining notes are on the crystal's structure and ground state.", "The crystal's relaxation moved far from the starting structure."]}, "run_times": {"this_property": ["r²SCAN+rVV10 relaxation in a fixed cell, 7 runs (9 atoms, 225 k-points): from 8 s (1 step) to 15 s (5 steps) on 16 vCPUs (AMD EPYC), summing to 77 s.", "r²SCAN+rVV10 single point with band energies, 3 runs (9 atoms, 144 k-points, bands at 95 k-points): 8 to 9 s each on 16 vCPUs (AMD EPYC), summing to 25 s.", "Together these used 27 vCPU-minutes."]}}